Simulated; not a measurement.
{"formula": "Y2SnSe", "space_group": "I4_1/amd", "property": "optical response and colour of a metal", "method": {"name": "r²SCAN+rVV10", "program": "dft", "known_error": "In our tests on 21 metals, its reflectance near 633 nm missed the measured one by 4 percentage points in the median, but by 19 to 28 in copper, TiN and AuAl₂, and in an earlier test by 38 in VN."}, "notes": ["The spectrum is that of independent particles, without local fields or spin–orbit coupling. The free electrons' damping isn't calculated, but taken as 0.1 eV. The transitions between bands are smeared by 0.1 eV, and their lifetimes, which would smooth peaks and dips, are left out.", "A reflectance is a flat surface's at normal incidence, and the colour is that of its mirror reflection in daylight. They and ε are means over polarisations. The film is free-standing and has that mean ε, and the sunlight is AM1.5G. The sphere is far smaller than the wavelength, and a value for a range is a mean over photon energy.", "The lowest plasmon is taken as the first energy at which ε₁ rises through zero with an ε₂ under 2, or under 5 if that zero is sharp. The strongest peak of energy loss can lie far higher. Over 8 eV ε₁ often grazes zero, so the plasmon can be many eV wide, and another zero could have counted. Its energy hasn't been tested against measurement."], "structure": {"origin_choice": 2, "cell": {"a": 6.006, "c": 11.974}, "sites": [["Y", "8e", 0, 0.25, 0.1285], ["Sn", "4a", 0, 0.75, 0.125], ["Se", "4b", 0, 0.25, 0.375]], "relaxed_in": "r²SCAN+rVV10", "starting_structure": "a calculated one from the Alexandria database"}, "values": {"unscreened_plasma_energy_of_free_electrons_eV": 2.14, "polarisation_of_plasmon_and_onset": "none, as they are those of the mean ε", "lowest_plasmon_eV": 15.16, "interband_onset_eV": null, "reflectance_percent": {"450 nm": 37, "550 nm": 39, "633 nm": 39, "650 nm": 40}, "permittivity_at_633_nm": {"ε1": 5.3, "ε2": 12}, "interband_ε2": {"0.5 eV": 18, "0.75 eV": 17, "1 eV": 17, "1.25 eV": 16, "1.5 eV": 14, "2 eV": 12, "3 eV": 9.2, "5 eV": 6.6}, "colour_CIELAB": {"L*": 69, "a*": 0, "b*": 2, "C*": 2}, "sunlight_absorbed_by_an_opaque_piece_percent": 58, "daylight_through_a_10_nm_film_percent": 37, "width_of_hyperbolic_range_eV": 0.0, "absorption_of_a_small_sphere_in_water_um2_per_um3": {"400 to 700 nm": 17, "700 to 1350 nm": 6.7}, "mean_interband_ε2_from_800_to_2500_nm": 16}, "ground_state": {"method": "r²SCAN+rVV10", "program": "dft", "energy_above_hull_meV_per_atom": 2, "magnetic_order": "none"}, "notes_on_the_results": {"notes": ["The free electrons' plasma energy is 2.14 eV (2.1 across c and 2.2 along c). The mean ε₁ first rises through zero at 0.42 eV, but with an ε₂ of 22 that is too damped to count as a plasmon. The lowest zero that is sharp, or has little loss, is the plasmon at 15.16 eV.", "The mean ε₂ of the transitions between bands is already over 1 at 0.3 eV, the lowest energy that is looked at, so no onset is given. A clear window, in which it stays under 1 just above the plasmon, is looked for only where the plasmon lies under 5 eV.", "The absorption of a small sphere of it in water has no strong, clear peak between 0.5 and 5 eV, but rises to 57 μm² per μm³ by 5 eV. The sphere's plasmon needs ε₁ near −3.5 and a small ε₂.", "From 5.94 eV to 6.41 eV, ε₁ is negative for one polarisation and positive for another, and that is the widest of several such stretches. But to count as hyperbolic it has to be larger in size than ε₂ in both, and no such range is 0.05 eV wide. Within that stretch it comes nearest at 6.00 eV, where ε is −0.39 + 6.7i across c and 0.52 + 6.7i along c."]}, "run_times": {"this_property": ["r²SCAN+rVV10 single point with independent-particle optics (8 atoms, 245 k-points, 80 empty bands): 33 min on 4 vCPUs (AMD EPYC)."]}}